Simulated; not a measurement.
{"formula": "LiBeN", "space_group": "P2_1/c", "property": "point defect", "of": {"defect": "Li vacancy"}, "method": {"name": "r²SCAN supercell at one k-point, searched from several starting structures in PBEsol, corrected for its size, and set against HSE06's band edges", "program": "VASP 6.6.1, with our DFT code for the band edges and the permittivity, and pydefect 0.10.1 for the correction", "known_error": "This sort of defect wasn't checked systematically, but donors' levels deeper than 0.1 eV were 0.4 eV from measured ones on average, and anion vacancies' 0.6 eV, and localised holes were up to 0.8 eV too deep; formation energies were 0.5 eV off for Schottky and Frenkel pairs, nearly all in halides, and a like calculation of neutral oxygen vacancies was 0.8 eV off."}, "notes": ["Charges from +1 to −1 were calculated, in a supercell of 96 atoms whose images lie 9.8 Å apart. There, at one mean-value k-point, away from Γ, VASP relaxed seven defect structures with PBEsol, and then, with r²SCAN, the best at each charge that the defect held. A relaxation stops, often at its first step in the second functional, once it is predicted to gain under 4 meV more in the first or 8 meV in the second, and that gain is counted. One that runs out of steps may have up to 50 meV left. The size correction (after Kumagai and Oba) uses a static permittivity of 7.2 to 10.4 by axis.", "Aligned by the mean electrostatic potential, HSE06's valence-band top lies 0.66 eV below r²SCAN's, and its conduction-band bottom 0.01 eV below r²SCAN's, whose gap is 3.25 eV with the supercell's settings. Unless it is said below, a deep level stays put while those edges move, so its depth changes by that edge's shift.", "The remaining notes are on the crystal's structure and ground state.", "The gap in r²SCAN is typically 20 to 30% too narrow, by our tests."], "caution": "Some of these results are doubtful; see the notes after them.", "values": {"host_band_gap_eV": 3.9, "stable_charges": [0, -1], "further_charges_may_be_stable": true, "transition_levels": [{"charges": "0/-1", "above_valence_band_eV": 0.81, "below_conduction_band_eV": 3.09, "kind": "hole localised at the defect"}], "formation_energy_with_fermi_level_at_valence_band_top_eV": {"0": 2.58, "-1": 3.38}, "formation_energy_with_fermi_level_in_mid_gap_eV": 1.44, "growth_for_these_energies": {"favours_the_defect": "most", "chemical_potentials_from_elements_at_0_K_eV": {"Li": -0.62}, "in_equilibrium_with": ["N₂ gas at 1000 K and 1 bar", "solid Be₃N₂ from the Materials Project"]}, "opposite_growth": {"chemical_potentials_from_elements_at_0_K_eV": {"Li": 0.0}, "in_equilibrium_with": ["elemental Li"], "adds_to_formation_energy_eV": 0.62}, "unpaired_electrons": {"0": 1, "-1": 0}}, "structure": {"cell": {"a": 4.518, "b": 4.722, "c": 5.777, "beta": 125.09}, "sites": [["Li", "4e", 0.1763, 0.042, 0.4119], ["Be", "4e", 0.4189, 0.6073, 0.6071], ["N", "4e", 0.3482, 0.6958, 0.3001]], "relaxed_in": "r²SCAN", "starting_structure": "a measured one from the Crystallography Open Database"}, "ground_state": {"method": "r²SCAN", "program": "our DFT code", "energy_above_hull_meV_per_atom": 0, "magnetic_order": "none"}, "notes_on_the_results": {"notes": ["At the level (0/−1) the hole is localised on a single N (one with 3 Be and 3 Li neighbours). Its energy is taken from the orbital that it empties, in the distorted cell with that orbital filled, since r²SCAN would spread it out, and moves with the valence-band top from r²SCAN to HSE06. In our tests holes that spread this far over their neighbours came out 0.2 to 0.3 eV too deep in a cell of the usual size. It isn't known whether the defect can turn positive, since no starting structure put a second hole into the first one's distortion.", "At a charge of −1, its 4 nearest N (at first 2.07 to 2.21 Å away) move about 0.1 Å outwards, its 3 nearest Be (at first 2.29 to 2.52 Å away) move about 0.05 Å inwards, and its 2 nearest Li (at first 2.37 to 2.52 Å away) move by 0.1 to 0.4 Å inwards. At a charge of 0 the defect has the localised hole. 44% of its orbital is on one N, with 21% in all on two more N nearby. The first N's 3 bonds to Be, of 1.60 to 1.65 Å, lengthen by between 0.02 and 0.07 Å, and its 3 bonds to Li, of 2.05 to 2.16 Å, lengthen by between 0.05 and 0.09 Å.", "The following capture's numbers are only for information, and aren't settled, since the carrier is loosely trapped, and in GaN such a one's emission came out 0.8 eV too low. At a charge of 0 the defect can capture an electron from the conduction-band bottom, which frees 3.09 eV. The atoms then move, by 0.8 amu^½ Å in mass-weighted distance, and give 0.64 eV to phonons, so the emission peaks at 2.46 eV. Of that relaxation, 0.24 eV is the correction for the cell's size, mostly for the ions' polarisation beyond it. The motion and its forces are only those within the cell. By the forces that set off that motion, the phonons' mean energy is 97 meV, and so the Huang–Rhys factor is 6.6. That makes the band 0.58 eV wide at half its height in the cold, and 0.60 eV at 300 K. The two states' parabolas cross 2.4 eV up, which is the classical barrier to capture without light. Any error in HSE06's gap passes into these energies.", "With the Fermi level at the valence-band top, Be on Li's site and a distant vacancy of Be together cost 1.6 eV less, so there this vacancy may turn into such a pair.", "N₂ is taken as no richer than at 1000 K and 1 bar, and all else is at 0 K. With the Fermi level less than 0.51 eV below the conduction-band bottom its energy is below zero, so it would form until it had pushed the Fermi level back.", "HSE06 often makes so wide a gap too narrow, by a few tenths of an eV or, in the widest, by over 2 eV, so levels may lie further from one edge or both than is given, and one just inside the true gap may be missed. The edges' error also passes into the formation energies of charged states, and of those with a shallow or localised carrier.", "The remaining notes are on the crystal's structure and ground state.", "Only estimates put some other structures of this formula higher, so one may still be lower. They rest partly on a stored DFT result in our DFT code's r²SCAN+rVV10, shifted by a fit to the scale of our DFT code's r²SCAN, and partly on structures that a learned potential relaxed, and DFT didn't."]}, "run_times": {"this_property": ["Our DFT code, r²SCAN single point (12 atoms, 90 k-points): 7 s on 4 vCPUs (AMD EPYC).", "Our DFT code, HSE06 single point with band energies (12 atoms, 48 k-points, bands at 1 k-point): 16 s on 16 vCPUs (AMD EPYC).", "Our DFT code, r²SCAN single point with band energies (12 atoms, 180 k-points, bands at 4 k-points): 7 s on 4 vCPUs (AMD EPYC).", "Our DFT code, r²SCAN DFPT Γ-point phonons, permittivity and Born charges with their ground state (12 atoms, 90 k-points, further k-points of its own for the field's response): 19 s on 16 vCPUs (AMD EPYC).", "pydefect, finite-size charge corrections, 10 runs: 2 to 3 s each on 4 vCPUs (AMD EPYC), summing to 26 s.", "Its runs, timed or not, include those on the perfect crystal, and any on an element, but not those behind its hull of competing phases."]}}